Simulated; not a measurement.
{"material": "amorphous SiO₂/largely crystalline HfO₂ with an oxide layer of 50% Bi and 50% Sc, at 3.6×10¹⁴ cations/cm²", "family": "thinner and thicker dipole layers between amorphous silica and largely crystalline hafnia", "design": {"dopant": "Sc", "codopant": "Bi", "share": 50, "cations": 4}, "added_cations_1e14_per_cm2": {"Bi": 1.81, "Sc": 1.81}, "method": "Learned potentials made this structure. NEP89 quenched the two films, and PET-MAD relaxed them, and then, with every mass set to 25 u, melted the middle of the stack at 5000 K, held it at 3200 K for 4.5 ps, cooled it to 1400 K in 9 ps and then to 100 K, and relaxed it. r²SCAN at 500 eV (PAW, Γ point, dipole correction) then relaxed it for up to 12 steps, towards 0.12 eV/Å. Atoms tagged 0 stayed where the potentials put them, and those tagged 2 moved as one body. The undoped stacks' and crystalline oxides' values were calculated beforehand in the DFT code, with the same PAW files. A threshold shift is the vacuum step of a blank, which is the same stack with a layer of HfO₂, less this stack's. The blank's layer has as many cations as this one. What HSE06 adds to the blank is taken from a blank with eight. No cell was tested for whether bonds still join the silica to the hafnia.", "check_against_measurements": "At this dose the method failed its check. With La, Al and Y, mean shifts from the blank were 0.165 V off, where predicting no shift gives 0.166, though the three came out in the measured order. From the stack with no layer, which wasn't the check's zero, they were 0.05 V off. The measured values were interpolated or scaled from other doses, and the other elements and quantities are unchecked at this one. No measured shift was compared for Bi. Measured with Sc alone, in other stacks: −0.05 V for a whole film of its oxide, with fixed charge taken out (Adachi et al., ECS Transactions 11(4), 157, 2007).", "limits": "There is no silicon channel, gate metal or fixed charge, and the layer was put at the interface by hand. The potentials have no explicit long-range electrostatics. PET-MAD's energies favour large dipoles more than r²SCAN's do, so it probably exaggerates differences between layers. The slab's free faces can set its gap. The melt's height is fixed by an assumed volume for each oxide, which the added thickness mostly repeats.", "note": "This is one small glass. Its step scatters from glass to glass by 0.6 to 1.2 V, depending on the layer, so only the mean of many is a prediction. A state's shares are as the DFT code divides it among the atoms, and another division would give other shares.", "zero_of_the_shifts": "The blank only adds HfO₂ to HfO₂, which should shift nothing, yet its vacuum step lies 0.21 ± 0.05 V from that of the stack with no layer, for an unknown cause. So the zero of these shifts is unsure by about that much, and those from the blank were mostly more negative than the measured ones.", "threshold_shift_of_all_cells_V": {"mean": -0.332, "standard_error": 0.062, "cells": 126, "mean_from_the_stack_with_no_layer": -0.119}, "r2SCAN": {"vacuum_step_hafnia_less_silica_eV": -1.802, "slab_gap_eV": 3.871, "highest_filled_state_shares": {"Si": 0.02, "O": 0.82, "Hf": 0.02, "Sc": 0.0, "Bi": 0.13}, "lowest_empty_state_shares": {"Si": 0.03, "O": 0.4, "Hf": 0.01, "Sc": 0.03, "Bi": 0.53}, "threshold_shift_V": -0.413, "largest_force_left_eV_per_angstrom": 0.102, "dopants": {"Bi": {"effective_coordination_number": 3.12, "oxygen_bond_angstrom": 2.158, "share_of_its_oxygens_on_Si": 0.86, "share_of_its_oxygens_on_Hf": 0.43}, "Sc": {"effective_coordination_number": 4.39, "oxygen_bond_angstrom": 2.049, "share_of_its_oxygens_on_Si": 0.5, "share_of_its_oxygens_on_Hf": 0.7}}, "Si_O_Si_bridges": 38, "oxygens_on_one_Si": 20, "O_O_bonds": 0}, "structure_from_the_learned_potentials": {"cell_angstrom": [10.5, 10.5, 28.0], "elements": "Si O Si Si Si O O Si O O Si O O O O O Si O Si O O O O Si O Si Si O O O O Si O O O Si Si Si O O O Si Si Si Si O Si O O O O O O Si O O Si O O O O O O O O O Si O O Si O O Hf Hf O O O O Hf O Hf O O O O O O O Hf O O O O Hf Hf O O O Hf Hf O O Hf Hf O O O Hf O O O O O O O Hf Hf O Hf O O O O O O O O Hf O Hf O Hf Hf O O Hf O Hf O Hf O Hf Hf O Sc Bi O O O O Bi O Sc O", "tags": "0001010000011000011101010110001101000011101101101010110000110100111010112122212111221112112122221221222122112211222122111122111212112112212211111111111111", "positions_angstrom": [[4.517, 4.554, 6.219], [3.075, 4.313, 6.912], [4.161, 9.939, 6.236], [6.789, 1.234, 15.632], [8.043, 7.101, 6.301], [4.224, 0.668, 10.304], [4.951, 3.144, 5.562], [3.866, 0.668, 8.717], [1.1, 3.578, 8.579], [8.564, 9.489, 8.667], [5.426, 1.963, 6.579], [7.973, 10.161, 11.102], [0.078, 9.052, 15.267], [9.339, 2.092, 8.307], [1.422, 2.11, 6.471], [8.844, 5.83, 5.705], [1.598, 0.598, 7.052], [7.868, 2.055, 16.602], [4.552, 0.848, 11.885], [5.693, 2.249, 14.936], [9.036, 8.365, 6.363], [4.358, 7.2, 11.352], [6.899, 2.22, 7.145], [9.669, 3.835, 12.058], [2.257, 0.732, 8.53], [5.848, 7.101, 10.772], [7.97, 8.955, 10.056], [7.51, 6.721, 7.799], [4.508, 1.939, 7.933], [8.569, 0.456, 6.41], [9.122, 5.356, 12.068], [8.51, 6.841, 11.898], [5.689, 4.797, 7.326], [4.331, 9.969, 12.701], [2.621, 10.382, 6.016], [6.006, 6.187, 8.098], [9.541, 4.578, 6.42], [8.461, 1.982, 6.926], [9.098, 7.677, 17.296], [5.795, 5.922, 9.66], [9.983, 0.03, 13.037], [9.264, 9.726, 7.2], [3.594, 6.732, 12.7], [0.189, 4.262, 18.111], [1.624, 3.633, 7.026], [2.659, 5.434, 12.458], [0.366, 10.394, 14.356], [5.227, 0.574, 5.764], [6.876, 6.656, 11.95], [0.638, 4.596, 6.161], [0.877, 5.904, 14.388], [5.017, 7.252, 7.377], [8.833, 7.632, 10.514], [3.261, 9.352, 13.774], [9.304, 4.631, 8.054], [4.519, 5.859, 5.228], [5.155, 7.275, 5.75], [0.322, 10.137, 7.245], [6.402, 8.431, 10.018], [0.402, 1.31, 15.147], [6.736, 7.377, 5.367], [2.542, 2.288, 16.842], [4.384, 8.617, 5.329], [4.37, 9.854, 7.875], [8.605, 2.777, 12.649], [9.847, 3.455, 10.503], [1.656, 4.768, 13.594], [8.979, 3.137, 5.904], [3.91, 9.13, 15.225], [10.008, 3.449, 8.939], [6.065, 1.502, 12.096], [0.598, 3.762, 12.824], [3.692, 2.943, 21.252], [1.91, 6.545, 18.704], [8.935, 1.532, 20.767], [3.694, 1.57, 22.726], [1.945, 4.061, 20.95], [3.888, 0.134, 18.528], [0.193, 2.946, 21.247], [7.307, 2.657, 19.115], [5.557, 1.38, 18.63], [7.244, 8.053, 15.494], [5.44, 1.532, 20.766], [3.69, 6.83, 22.697], [0.238, 2.796, 18.822], [0.334, 7.998, 19.135], [3.589, 2.656, 19.142], [1.947, 9.317, 20.938], [5.29, 6.537, 18.655], [9.032, 7.746, 13.095], [7.192, 4.391, 22.771], [8.927, 10.215, 17.141], [3.689, 4.388, 22.772], [0.195, 8.201, 21.218], [5.44, 5.539, 22.336], [8.941, 4.058, 20.955], [2.016, 10.415, 13.921], [3.698, 9.627, 22.756], [8.945, 0.276, 22.344], [0.189, 9.199, 17.474], [5.44, 4.059, 20.96], [0.194, 4.391, 22.765], [7.195, 8.197, 21.222], [3.617, 3.939, 17.48], [0.192, 6.83, 22.69], [5.438, 6.786, 20.744], [4.781, 5.526, 16.796], [8.772, 6.362, 18.726], [5.45, 9.315, 20.941], [1.944, 6.79, 20.74], [1.925, 7.743, 17.096], [7.003, 5.411, 18.48], [7.19, 1.573, 22.728], [0.196, 9.628, 22.756], [0.194, 1.572, 22.717], [8.77, 1.225, 18.556], [3.696, 8.198, 21.22], [7.19, 6.831, 22.699], [5.85, 6.636, 15.407], [3.624, 7.912, 19.061], [7.098, 5.142, 15.402], [2.679, 7.985, 13.16], [8.936, 6.787, 20.741], [7.199, 9.628, 22.762], [5.368, 7.959, 17.175], [3.621, 5.348, 18.991], [0.18, 0.297, 18.818], [1.944, 5.539, 22.329], [5.385, 2.961, 17.379], [7.19, 2.944, 21.253], [0.132, 5.453, 19.242], [7.297, 9.011, 17.287], [8.942, 5.538, 22.331], [1.592, 4.757, 17.43], [7.184, 7.86, 19.057], [5.447, 0.276, 22.345], [1.948, 1.534, 20.765], [8.214, 0.813, 12.659], [8.945, 9.316, 20.939], [1.948, 0.276, 22.342], [3.688, 1.992, 12.728], [2.056, 1.224, 18.539], [3.517, 9.042, 17.211], [7.151, 0.085, 18.908], [2.226, 1.923, 14.884], [9.593, 6.984, 14.933], [6.015, 0.214, 16.673], [1.896, 10.276, 17.068], [7.507, 0.433, 14.447], [2.605, 3.832, 14.541], [5.345, 3.287, 13.201], [9.268, 4.597, 17.399], [7.191, 3.954, 17.033], [4.701, 6.389, 13.831]]}, "structure_after_r2SCAN": {"cell_angstrom": [10.5, 10.5, 28.0], "elements": "Si O Si Si Si O O Si O O Si O O O O O Si O Si O O O O Si O Si Si O O O O Si O O O Si Si Si O O O Si Si Si Si O Si O O O O O O Si O O Si O O O O O O O O O Si O O Si O O Hf Hf O O O O Hf O Hf O O O O O O O Hf O O O O Hf Hf O O O Hf Hf O O Hf Hf O O O Hf O O O O O O O Hf Hf O Hf O O O O O O O O Hf O Hf O Hf Hf O O Hf O Hf O Hf O Hf Hf O Sc Bi O O O O Bi O Sc O", "tags": "0001010000011000011101010110001101000011101101101010110000110100111010112122212111221112112122221221222122112211222122111122111212112112212211111111111111", "positions_angstrom": [[4.517, 4.554, 6.219], [3.075, 4.313, 6.912], [4.161, 9.939, 6.236], [6.769, 1.669, 15.626], [8.043, 7.101, 6.301], [4.211, 0.751, 10.308], [4.951, 3.144, 5.562], [3.866, 0.668, 8.717], [1.1, 3.578, 8.579], [8.564, 9.489, 8.667], [5.426, 1.963, 6.579], [7.93, 10.321, 11.082], [-0.019, 9.403, 15.293], [9.339, 2.092, 8.307], [1.422, 2.11, 6.471], [8.844, 5.83, 5.705], [1.598, 0.598, 7.052], [7.801, 2.508, 16.626], [4.525, 1.068, 11.871], [5.768, 2.759, 14.893], [9.036, 8.365, 6.363], [4.29, 7.399, 11.314], [6.899, 2.22, 7.145], [9.629, 3.992, 12.029], [2.257, 0.732, 8.53], [5.782, 7.232, 10.747], [7.934, 9.079, 10.076], [7.51, 6.721, 7.799], [4.508, 1.939, 7.933], [8.569, 0.456, 6.41], [9.071, 5.501, 12.005], [8.421, 6.968, 11.924], [5.689, 4.797, 7.326], [4.306, 10.243, 12.774], [2.621, 10.382, 6.016], [6.006, 6.187, 8.098], [9.541, 4.578, 6.42], [8.461, 1.982, 6.926], [8.973, 8.131, 17.331], [5.736, 6.018, 9.664], [9.93, 0.281, 13.018], [9.264, 9.726, 7.2], [3.497, 7.019, 12.675], [0.064, 4.724, 18.132], [1.624, 3.633, 7.026], [2.528, 5.748, 12.444], [0.299, 10.706, 14.351], [5.227, 0.574, 5.764], [6.789, 6.759, 11.932], [0.638, 4.596, 6.161], [0.68, 6.156, 14.337], [5.017, 7.252, 7.377], [8.789, 7.778, 10.575], [3.189, 9.636, 13.793], [9.304, 4.631, 8.054], [4.519, 5.859, 5.228], [5.155, 7.275, 5.75], [0.322, 10.137, 7.245], [6.369, 8.554, 10.015], [0.31, 1.639, 15.111], [6.736, 7.377, 5.367], [2.424, 2.728, 16.851], [4.384, 8.617, 5.329], [4.37, 9.854, 7.875], [8.538, 2.967, 12.635], [9.832, 3.509, 10.504], [1.539, 5.059, 13.57], [8.979, 3.137, 5.904], [3.828, 9.36, 15.242], [10.008, 3.449, 8.939], [6.046, 1.709, 12.055], [0.552, 3.974, 12.81], [3.576, 3.407, 21.266], [1.793, 6.985, 18.728], [8.82, 1.996, 20.781], [3.578, 2.035, 22.741], [1.829, 4.525, 20.964], [3.796, 0.587, 18.527], [0.078, 3.411, 21.262], [7.191, 3.113, 19.126], [5.455, 1.84, 18.636], [7.118, 8.521, 15.501], [5.325, 1.997, 20.78], [3.574, 7.295, 22.712], [0.115, 3.263, 18.844], [0.228, 8.457, 19.144], [3.475, 3.116, 19.146], [1.832, 9.782, 20.952], [5.187, 6.98, 18.677], [8.852, 7.888, 13.151], [7.077, 4.856, 22.785], [8.82, 10.666, 17.161], [3.573, 4.853, 22.786], [0.08, 8.665, 21.232], [5.325, 6.003, 22.35], [8.825, 4.522, 20.97], [1.962, 10.719, 13.956], [3.583, 10.091, 22.77], [8.83, 0.741, 22.358], [0.079, 9.648, 17.472], [5.325, 4.523, 20.974], [0.079, 4.855, 22.779], [7.08, 8.662, 21.237], [3.509, 4.39, 17.482], [0.076, 7.295, 22.704], [5.322, 7.25, 20.758], [4.676, 5.981, 16.798], [8.648, 6.818, 18.751], [5.334, 9.78, 20.955], [1.829, 7.255, 20.754], [1.826, 8.166, 17.12], [6.884, 5.852, 18.498], [7.074, 2.037, 22.742], [0.081, 10.093, 22.77], [0.079, 2.036, 22.732], [8.666, 1.68, 18.572], [3.581, 8.663, 21.234], [7.074, 7.295, 22.713], [5.705, 7.117, 15.405], [3.507, 8.363, 19.078], [7.037, 5.694, 15.442], [2.602, 8.299, 13.117], [8.821, 7.252, 20.755], [7.084, 10.092, 22.776], [5.276, 8.411, 17.218], [3.516, 5.796, 18.996], [0.086, 0.754, 18.812], [1.828, 6.003, 22.343], [5.272, 3.412, 17.366], [7.074, 3.409, 21.267], [0.01, 5.904, 19.273], [7.196, 9.455, 17.282], [8.826, 6.003, 22.345], [1.471, 5.207, 17.454], [7.073, 8.306, 19.082], [5.332, 0.741, 22.359], [1.833, 1.999, 20.779], [8.137, 1.01, 12.638], [8.829, 9.78, 20.953], [1.832, 0.741, 22.356], [3.69, 2.274, 12.655], [1.962, 1.665, 18.544], [3.412, 9.461, 17.243], [7.034, 0.545, 18.916], [2.126, 2.275, 14.906], [9.461, 7.272, 15.006], [5.925, 0.696, 16.656], [1.813, 10.707, 17.071], [7.472, 0.797, 14.477], [2.522, 4.168, 14.525], [5.36, 3.57, 13.055], [9.155, 5.074, 17.406], [7.07, 4.42, 17.015], [4.594, 6.693, 13.817]]}, "run_times": ["melt and quench of 2 cells with the learned potential PET-MAD, 64 runs (154 atoms): 2,175 to 4,203 s each on 4 vCPUs (AMD EPYC, Intel Xeon).", "r²SCAN relaxation, 128 runs (154 atoms): 75 to 1,168 s each on 16 vCPUs (AMD EPYC, Intel Xeon).", "HSE06 single point, 4 runs (154 atoms): 345 to 671 s each on 16 vCPUs (AMD EPYC, Intel Xeon)."]}